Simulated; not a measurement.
{"formula": "Cs3GaBr4", "space_group": "Pmn2_1", "property": "relaxed structure and formation energy", "method": {"name": "r²SCAN+rVV10", "program": "dft"}, "notes": ["The hull is built from a list of measured and predicted phases of these elements, in the same method. Most of those were relaxed by a learned potential and then loosely by DFT, which in a few left the potential's cell as it was.", "A label such as Cs1 counts that element's sites, in the structure's order.", "The formation energy is relative to bcc Cs, α-Ga and solid Br₂.", "Our list of phases has no other structure of this formula, so none was compared.", "The gap of a halide in r²SCAN+rVV10 is typically 25 to 35% too narrow, by our tests."], "structure": {"cell": {"a": 13.695, "b": 7.111, "c": 7.117}, "sites": [["Cs", "2a", 0, 0.2201, 0], ["Cs", "4b", 0.2499, 0.2544, 0.4709], ["Ga", "2a", 0, 0.7331, 0.4928], ["Br", "2a", 0, 0.1162, 0.5021], ["Br", "2a", 0, 0.7185, 0.1103], ["Br", "4b", 0.238, 0.7538, 0.4713]], "relaxed_in": "r²SCAN+rVV10", "before_relaxation": {"source": "a calculated one from the Alexandria database", "space_group": "Pmn2_1", "cell": {"a": 14.22, "b": 7.308, "c": 7.308}, "sites": [["Cs", "2a", 0, 0.2438, 0], ["Cs", "4b", 0.25, 0.2483, 0.492], ["Ga", "2a", 0, 0.7655, 0.4747], ["Br", "2a", 0, 0.1495, 0.4974], ["Br", "2a", 0, 0.746, 0.0907], ["Br", "4b", 0.2384, 0.7479, 0.4918]]}}, "values": {"formation_energy_eV_per_atom": -1.625, "energy_above_hull_meV_per_atom": 107, "cohesive_energy_eV_per_atom": 3.04, "band_gap_eV": 3.54, "gap_is_direct": true, "least_direct_gap_eV": 3.54, "density_g_per_cm3": 3.78, "volume_Å3_per_atom": 43.31, "magnetic_order": "none", "dimensions_of_bonding": 3, "is_polar": true, "nearest_neighbours_Å": {"Ga–Br": 2.72, "Cs–Br": 3.55}, "neighbours": {"Cs1": "6 Br at 3.60 to 3.65 Å [CsBr₆ octahedron, angles 66 to 114°]", "Cs2": "6 Br (1 at 3.55, 2 at 3.56 and 3 at 3.57 Å) [CsBr₆ octahedron, angles 71 to 104°]", "Ga": "4 Br (2 at 2.72 and 2 at 3.27 Å, the nearest two 94° apart) [GaBr₄, all to one side, with angles of 87, 94 and 173°]", "Br1": "1 Ga at 2.72 Å and 4 Cs (2 at 3.57, 1 at 3.62 and 1 at 3.65 Å)", "Br2": "1 Ga at 2.72 Å and 4 Cs (2 at 3.57, 1 at 3.63 and 1 at 3.65 Å)", "Br3": "1 Ga at 3.27 Å and 5 Cs at 3.55 to 3.60 Å"}, "lowest_mixture_of_other_formulas": [{"formula": "CsBr", "space_group": "Pm-3m", "share_of_atoms": 0.625, "formation_energy_eV_per_atom": -2.06, "structure_is_from": "the Materials Project"}, {"formula": "CsGaBr3", "space_group": "P2_1/c", "share_of_atoms": 0.312, "formation_energy_eV_per_atom": -1.422, "structure_is_by_analogy": true}, {"formula": "Ga", "share_of_atoms": 0.062}], "energy_above_that_mixture_meV_per_atom": 107}, "notes_on_the_results": {"notes": ["DFT reaches this structure both by itself and after a learned potential has taken the relaxation's first steps. No distortion of lower symmetry was looked for, except any that an order of spins or orbitals brings, so the crystal may be unstable against one.", "No moments survive from a start with parallel spins.", "The band gap is direct, at the zone-boundary point k = (0.5, 0.5, 0.5). Here k is in the reciprocal axes of the conventional cell."], "on_the_method": {"known_error": "On compounds with a large volume per atom in our tests, it missed measured formation enthalpies by 0.06 eV per atom and volumes by 1.7% on average. Its competing phases and elements may have used any of our builds. Put on one zero, their energies agreed within 0.13 meV per atom in nine of ten, but about one magnetic run in fifty ended in another state."}}, "run_times": {"relaxation_and_ground_state": ["The learned potential PET-MAD, first guess at the structure, which DFT may not use (16 atoms): 21 s on 4 vCPUs (Intel Xeon).", "r²SCAN+rVV10 single point, 2 runs (16 atoms, 18 k-points, spin-polarised): 49 to 63 s each on 4 vCPUs (Intel Xeon).", "r²SCAN+rVV10 relaxation, 2 runs (16 atoms): 8 s (64 k-points, 2 steps) and 9 s (18 k-points, 7 steps) on 16 vCPUs (AMD EPYC).", "r²SCAN+rVV10 relaxation (16 atoms, 8 k-points, 5 steps): 32 s on 4 vCPUs (Intel Xeon).", "r²SCAN+rVV10 single point with band energies (16 atoms, 18 k-points, bands at 36 k-points): 8 s on 16 vCPUs (AMD EPYC).", "r²SCAN+rVV10 single point with band energies (16 atoms, 18 k-points, bands at 4 k-points): 30 s on 4 vCPUs (Intel Xeon).", "Together these used 20 vCPU-minutes."]}}